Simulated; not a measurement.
{"material": "R-3m HgIn(01-12) on Fd-3m SrPd₂(111)", "family": "joints between two conductors", "design": {"substrate": "SrPd2", "film": "HgIn", "fit": 1}, "method": "One abrupt interface between two stoichiometric slabs in vacuum, at 0 K, with the film strained to the substrate. Indices are on the axes of each space group's standard setting. Each crystal was relaxed beforehand in r²SCAN+rVV10 in VASP. The learned potential PET-MAD ranked its faces and endings, and with D3 chose the arrangement, and but for magnetic metals and some other magnets set the film's thinning and inner displacements and each slab's far face, which DFT holds as they are. r²SCAN+rVV10 in our DFT code (PAW, 480 eV, dipole correction) relaxed up to 6 Å on each side of the interface, and the same atoms of each slab alone, for up to three pairs of endings. The values are those of the pair with the highest work of separation less the cost of its two cuts, which is the potential's less what the bare slabs gain in DFT.", "check_against_measurements": {"summary": "The works were compared with published values for 30 pairs. The 6 pairs of solid elements, whose values rest on estimated surface energies, were 0.27 J/m² off (root mean square), but the 24 of a metal on a carbide, nitride or boride, mostly measured as liquid drops and then raised by 28% (the median by which the solid metals' calculated surface energies exceed their liquids' measured surface tensions), were 1.3 J/m² too high on average, and their differences hardly beat predicting none (1.15 against 1.26 J/m²). The work functions of 41 faces, nearly all of elements, were 0.31 eV off, and 0.11 eV too low on average. Works between other compounds, and the distance, are unchecked. About a fifth of the library was added after this comparison: most of its magnets, ordered alloys and semimetals, every crystal of over 24 atoms, and those with Pr, Nd or a noble gas.", "properties": {"work of separation": {"bar": "missed, with an error in a change of 1.18 J/m², against a bar of 0.45 and 1.44 for predicting no change", "least_change_taken_as_resolved": "1.45 J/m²"}, "contact potential": {"bar": "missed, with an error in a change of 0.41 eV, against a bar of 0.30 and 0.82 for predicting no change", "least_change_taken_as_resolved": "0.45 eV"}}}, "warnings": ["Nothing tests how far the two crystals would react in time, or whether this interface could be grown. Other faces, endings or oxygen contents can give very different values."], "caution": "Some of these results are doubtful; see the notes after them.", "substrate": {"formula": "SrPd2", "space_group": "Fd-3m", "lattice_lengths_A": [7.834, 7.834, 7.834], "face": "(111)", "cells_in_the_ending": 1, "outer_planes_before_relaxing": "Pd, Sr at 0.6 Å, Pd₃ at 2.3 Å", "on_the_relaxed_bare_face": "each element's outermost atom lies at a depth of 0.0 Å for Pd and 0.2 Å for Sr", "bare_work_function_eV": 2.89}, "film": {"formula": "HgIn", "space_group": "R-3m", "lattice_lengths_A": [3.67, 3.67, 12.975], "face": "(01-12)", "cells_in_the_ending": 1, "outer_planes_before_relaxing": "HgIn, HgIn at 2.9 Å", "on_the_relaxed_bare_face": "each element's outermost atom lies at a depth of 0.0 Å for Hg and 0.4 Å for In", "note": "The lattice lengths are the unstrained crystal's, and the bare levels the strained film's.", "bare_work_function_eV": 4.06}, "fit": "6 cells of HgIn(01-12) on 4 of SrPd₂(111), with [01-1-1] along [1-21], in 106.3 Å² and 132 atoms; the film is strained by +0.6% and −0.4% in the plane and +0.1% along its normal", "values": {"work_of_separation_J_per_m2": 2.06, "shortest_distance_across_A": 2.65, "contact_potential_eV": 1.17}, "standard_errors": {}, "definitions": {"work_of_separation_J_per_m2": "The energy to part the interface into two relaxed slabs, with the film still strained.", "shortest_distance_across_A": "The shortest distance between an atom of the substrate and one of the film.", "contact_potential_eV": "The film's work function less the substrate's, on the bare faces that join."}, "search": ["the learned potential PET-MAD, with D3's dispersion, relaxed 32 placings of 2 pairs of endings, and has a work of separation of 2.06 J/m² for this one", "SrPd₂ ends, before relaxing and in one cell of its face, in Pd, Sr at 0.6 Å, Pd₃ at 2.3 Å", "HgIn ends, before relaxing and in one cell of its face, in HgIn, HgIn at 2.9 Å"], "other_endings": ["in the same DFT with SrPd₂ ending in Sr, Pd₃ at 1.7 Å, which ranks 0.36 J/m² behind: contact potential +1.99 eV and work of separation 1.70 J/m², with a bare work function of 2.08 eV for SrPd₂ and In–Pd nearest across (its joined cell's furthest atom, of In, moved 2.40 Å; less sure, for a rearranged joined cell, the start of a reaction or of mixing and a slab that may have changed form)"], "bonding": "shortest distance across 2.65 Å (In–Pd, the film's atom first); contacts within 1.17 times their covalent radii and 0.7 Å of both atoms' shortest: In–Pd 5.6 per nm² at 2.65–2.85 Å, Hg–Pd 16.9 per nm² at 2.71–3.15 Å, Hg–Sr 9.4 per nm² at 3.18–3.53 Å", "structure": {"cell_A": [[0.0, 9.594, 0.0], [-11.078, 0.0, 0.0], [0.0, 0.0, 40.32]], "symbols": "Sr Pd Pd Pd Sr Pd Sr Pd Pd Pd Sr Pd Sr Pd Pd Pd Sr Pd Sr Pd Pd Pd Sr Pd Sr Pd Pd Pd Sr Pd Sr Pd Pd Pd Sr Pd Sr Pd Pd Pd Sr Pd Sr Pd Pd Pd Sr Pd Sr Pd Pd Pd Sr Pd Sr Pd Pd Pd Sr Pd Sr Pd Pd Pd Sr Pd Sr Pd Pd Pd Sr Pd Hg In Hg In Hg In Hg In Hg In Hg In Hg In Hg In Hg In Hg In Hg In Hg In Hg In Hg In Hg In Hg In Hg In Hg In Hg In Hg In Hg In Hg In Hg In Hg In Hg In Hg In Hg In Hg In Hg In Hg In", "substrate_atoms": 72, "positions_from_the_learned_potential_A": [[-5.54, 3.2, 7.05], [-1.37, 0.8, 8.66], [-4.17, 0.79, 8.66], [-2.77, 3.21, 8.66], [-5.54, 3.2, 10.39], [-2.77, 1.6, 10.91], [-5.54, 9.59, 11.48], [-4.15, 2.4, 13.16], [-6.92, 2.4, 13.16], [-2.77, -0.0, 13.16], [-5.54, 9.57, 14.88], [-5.55, 3.18, 15.36], [-2.76, 1.61, 15.95], [-6.92, 3.97, 17.58], [-4.17, 3.97, 17.56], [-5.54, 1.6, 17.62], [-2.71, 1.56, 19.41], [-0.04, 9.48, 19.84], [-8.31, 8.0, 7.05], [-4.14, 5.59, 8.66], [-6.94, 5.59, 8.66], [-5.54, 8.01, 8.66], [-8.31, 8.0, 10.39], [-5.54, 6.4, 10.91], [-8.31, 4.8, 11.48], [-6.92, 7.2, 13.16], [-9.69, 7.2, 13.16], [-5.54, 4.8, 13.16], [-8.38, 4.84, 14.85], [-8.28, 7.99, 15.4], [-5.54, 6.37, 16.01], [-9.65, 8.86, 17.58], [-6.89, 8.82, 17.68], [-8.21, 6.38, 17.62], [-5.59, 6.68, 19.58], [-3.07, 4.8, 19.91], [-11.08, 3.2, 7.05], [-6.91, 0.8, 8.66], [-9.7, 0.79, 8.66], [-8.31, 3.21, 8.66], [-0.0, 3.2, 10.39], [-8.31, 1.6, 10.91], [-0.0, 9.59, 11.48], [-9.69, 2.4, 13.16], [-1.38, 2.4, 13.16], [-8.31, -0.0, 13.16], [-11.07, 9.53, 14.83], [-11.07, 3.21, 15.42], [-8.32, 1.61, 15.97], [-1.45, 3.95, 17.66], [-9.64, 3.95, 17.68], [-11.07, 1.63, 17.67], [-8.39, 1.45, 19.45], [-5.5, 0.24, 20.01], [-2.77, 8.0, 7.05], [-9.68, 5.59, 8.66], [-1.4, 5.59, 8.66], [-0.0, 8.01, 8.66], [-2.77, 8.0, 10.39], [-11.08, 6.4, 10.91], [-2.77, 4.8, 11.48], [-1.38, 7.2, 13.16], [-4.15, 7.2, 13.16], [0.0, 4.8, 13.16], [-2.7, 4.84, 14.84], [-2.8, 7.99, 15.39], [-11.07, 6.4, 16.49], [-4.15, 8.82, 17.72], [-1.4, 8.88, 17.53], [-2.86, 6.35, 17.59], [-0.07, 4.67, 20.24], [-8.08, 4.78, 19.92], [-4.57, 8.24, 33.27], [-6.41, 1.04, 32.95], [-6.44, 2.56, 30.31], [-4.59, 0.13, 30.22], [-4.58, 1.25, 27.47], [-6.42, 8.44, 27.47], [-6.48, 9.55, 24.72], [-4.23, 2.11, 24.62], [-5.54, 3.35, 19.94], [-6.07, 1.81, 22.27], [-4.57, 3.44, 33.27], [-6.41, 5.84, 32.95], [-6.44, 7.36, 30.31], [-4.59, 4.93, 30.22], [-4.58, 6.04, 27.47], [-6.42, 3.64, 27.47], [-6.14, 4.48, 24.43], [-4.9, 7.11, 24.56], [-7.28, 8.66, 21.84], [-7.78, 5.85, 22.36], [-8.26, 8.24, 33.27], [-10.11, 1.04, 32.95], [-10.13, 2.56, 30.31], [-8.28, 0.13, 30.22], [-8.27, 1.25, 27.47], [-10.12, 8.44, 27.47], [-10.1, 0.05, 24.36], [-8.2, 2.39, 24.85], [-8.83, 3.11, 22.08], [-0.12, 1.46, 21.95], [-8.26, 3.44, 33.27], [-10.11, 5.84, 32.95], [-10.13, 7.36, 30.31], [-8.28, 4.93, 30.22], [-8.27, 6.04, 27.47], [-10.12, 3.64, 27.47], [-10.11, 4.74, 24.35], [-8.55, 7.29, 24.84], [-9.22, 7.41, 19.93], [-0.2, 7.93, 22.01], [-0.87, 8.24, 33.27], [-2.72, 1.04, 32.95], [-2.74, 2.56, 30.31], [-0.89, 0.13, 30.22], [-0.89, 1.25, 27.47], [-2.73, 8.44, 27.47], [-2.52, 9.35, 24.64], [-0.8, 2.44, 24.79], [-2.52, 3.17, 22.18], [-3.9, 9.09, 22.08], [-0.87, 3.44, 33.27], [-2.72, 5.84, 32.95], [-2.74, 7.36, 30.31], [-0.89, 4.93, 30.22], [-0.89, 6.04, 27.47], [-2.73, 3.64, 27.47], [-2.82, 4.77, 24.83], [-0.88, 6.96, 24.68], [-2.31, 7.73, 19.86], [-3.12, 6.11, 22.24]], "relaxed_positions_A": [[-5.54, 3.2, 7.05], [-1.37, 0.8, 8.66], [-4.17, 0.79, 8.66], [-2.77, 3.21, 8.66], [-5.54, 3.2, 10.39], [-2.77, 1.6, 10.91], [-5.54, 9.59, 11.48], [-4.15, 2.4, 13.16], [-6.92, 2.4, 13.16], [-2.77, 0.0, 13.16], [-5.54, 9.58, 14.9], [-5.54, 3.19, 15.36], [-2.76, 1.6, 15.99], [-6.92, 3.97, 17.61], [-4.17, 3.97, 17.6], [-5.53, 1.61, 17.65], [-2.71, 1.57, 19.45], [-0.05, 9.49, 19.84], [-8.31, 8.0, 7.05], [-4.14, 5.59, 8.66], [-6.94, 5.59, 8.66], [-5.54, 8.01, 8.66], [-8.31, 8.0, 10.39], [-5.54, 6.4, 10.91], [-8.31, 4.8, 11.48], [-6.92, 7.2, 13.16], [-9.69, 7.2, 13.16], [-5.54, 4.8, 13.16], [-8.36, 4.83, 14.87], [-8.29, 7.99, 15.4], [-5.53, 6.38, 16.05], [-9.66, 8.84, 17.61], [-6.9, 8.82, 17.7], [-8.21, 6.39, 17.64], [-5.59, 6.69, 19.64], [-3.05, 4.8, 19.93], [-11.08, 3.2, 7.05], [-6.91, 0.8, 8.66], [-9.7, 0.79, 8.66], [-8.31, 3.21, 8.66], [-0.0, 3.2, 10.39], [-8.31, 1.6, 10.91], [-0.0, 9.59, 11.48], [-9.69, 2.4, 13.16], [-1.38, 2.4, 13.16], [-8.31, 0.0, 13.16], [-11.07, 9.54, 14.85], [-11.07, 3.2, 15.42], [-8.31, 1.6, 16.01], [-1.43, 3.96, 17.68], [-9.65, 3.95, 17.71], [-11.07, 1.63, 17.67], [-8.39, 1.46, 19.5], [-5.51, 0.23, 20.02], [-2.77, 8.0, 7.05], [-9.68, 5.59, 8.66], [-1.4, 5.59, 8.66], [-0.0, 8.01, 8.66], [-2.77, 8.0, 10.39], [-11.08, 6.4, 10.91], [-2.77, 4.8, 11.48], [-1.38, 7.2, 13.16], [-4.15, 7.2, 13.16], [0.0, 4.8, 13.16], [-2.71, 4.83, 14.86], [-2.8, 7.99, 15.39], [-11.07, 6.39, 16.47], [-4.15, 8.81, 17.75], [-1.4, 8.85, 17.56], [-2.84, 6.37, 17.63], [-0.08, 4.71, 20.33], [-8.1, 4.79, 19.92], [-4.61, 8.19, 33.25], [-6.45, 0.99, 32.92], [-6.48, 2.51, 30.29], [-4.62, 0.08, 30.2], [-4.62, 1.19, 27.45], [-6.46, 8.39, 27.45], [-6.48, 9.58, 24.76], [-4.22, 2.07, 24.62], [-5.53, 3.37, 20.0], [-6.1, 1.82, 22.31], [-4.61, 3.39, 33.25], [-6.45, 5.79, 32.92], [-6.48, 7.31, 30.29], [-4.62, 4.88, 30.2], [-4.62, 5.99, 27.45], [-6.46, 3.59, 27.45], [-6.17, 4.48, 24.6], [-4.94, 7.14, 24.46], [-7.32, 8.7, 21.9], [-7.6, 5.82, 22.38], [-8.3, 8.19, 33.25], [-10.14, 0.99, 32.92], [-10.17, 2.51, 30.29], [-8.32, 0.08, 30.2], [-8.31, 1.19, 27.45], [-10.16, 8.39, 27.45], [-10.16, 0.05, 24.44], [-8.26, 2.36, 24.84], [-8.82, 3.18, 22.14], [-0.06, 1.47, 21.97], [-8.3, 3.39, 33.25], [-10.14, 5.79, 32.92], [-10.17, 7.31, 30.29], [-8.32, 4.88, 30.2], [-8.31, 5.99, 27.45], [-10.16, 3.59, 27.45], [-10.05, 4.73, 24.44], [-8.55, 7.3, 24.81], [-9.2, 7.41, 19.96], [-0.15, 7.95, 22.02], [-0.91, 8.19, 33.25], [-2.76, 0.99, 32.92], [-2.78, 2.51, 30.29], [-0.93, 0.08, 30.2], [-0.92, 1.19, 27.45], [-2.77, 8.39, 27.45], [-2.42, 9.32, 24.63], [-0.86, 2.49, 24.77], [-2.6, 3.13, 22.23], [-3.92, 9.09, 22.12], [-0.91, 3.39, 33.25], [-2.76, 5.79, 32.92], [-2.78, 7.31, 30.29], [-0.93, 4.88, 30.2], [-0.92, 5.99, 27.45], [-2.77, 3.59, 27.45], [-2.93, 4.8, 24.86], [-0.88, 6.88, 24.63], [-2.34, 7.76, 19.9], [-3.07, 6.1, 22.27]], "largest_force_eV_per_A": 0.029}, "notes_on_the_results": {"warnings": ["The joined cell has rearranged, moving an atom of Sr in SrPd₂ by 1.9 Å and an atom of Hg in HgIn by 2.8 Å, and another search could end elsewhere.", "The crystals have begun to react or mix, and the values include that. These atoms have lost at least half of their shortest bonds to their own crystal, and are bonded to the other: 2 Hg of HgIn (from In to Pd).", "In the joined cell, through much of the slab of HgIn, some distances between neighbours have changed by about 0.7 Å beyond any strain, so it may no longer have the structure that is named."]}, "run_times": ["structure search with the learned potential PET-MAD and D3 (132 atoms): 259 s on 16 vCPUs (AMD EPYC).", "r²SCAN+rVV10 relaxation of a slab in our DFT code, 3 runs (72 to 132 atoms): 179 to 2,762 s each on 16 vCPUs (AMD EPYC, Intel Xeon).", "r²SCAN+rVV10 single point of a slab in our DFT code (132 atoms): 1,576 s on 60 vCPUs (Intel Xeon).", "r²SCAN+rVV10 single point of a slab in our DFT code, 2 runs (72 atoms): 365 to 827 s each on 16 vCPUs (AMD EPYC, Intel Xeon).", "r²SCAN+rVV10 relaxation of a slab in our DFT code, 2 runs (60 to 132 atoms): 113 to 438 s each on 16 vCPUs (Intel Xeon).", "r²SCAN+rVV10 single point of a slab in our DFT code (60 atoms): 133 s on 16 vCPUs (Intel Xeon).", "r²SCAN+rVV10 single point of a slab in our DFT code (132 atoms): 178 s on 60 vCPUs (AMD EPYC)."]}